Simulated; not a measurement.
{"subject": "Diffusion of one Cu adatom at an A step (with a square microfacet), with Mg in every second site of its edge, of Cu(111)", "series": ["Cu adatoms at an A step (with a square microfacet) of Cu(111), with a solute in its edge, in which the solute changes"], "substrate": "The cell has Cu₇₈Mg₂ and one adatom, in 10.07 × 10.38 Å at 90°, and is 23.7 Å high. It was cut from the fcc crystal (a = 3.561 Å in r²SCAN+rVV10), with close-packed rows along x, and its lowest 40 atoms are held. The slab is the vicinal (3 2 2) face, whose straight steps have no kinks and lie only four or five rows apart. The added element's arrangement is a chosen model, and wasn't compared with others, such as mixed, clustered or misfitted ones. The clean slab was relaxed in each semilocal method, also from one random shake, which found nothing lower by over 0.02 eV. No other reconstruction was tried, whatever the real face does.", "method": {"r²SCAN+rVV10": "Plane-wave PAW in the DFT code, with a cutoff of 450 eV (the middle of a smooth one), 3 × 3 k-points centred on Γ, Gaussian smearing of 0.15 eV extrapolated to zero, and a dipole correction. Sites and saddles were run without spin, unless a test of each found a lower magnetic state. Each site and saddle is converged to 0.03 eV/Å on DFT's own forces, and each saddle's DFT curvature along its path is negative or nearly zero, unless a doubt says otherwise. Forces had an SCF tolerance of 1e-6 eV an atom, which is looser than the default. Each energy had the default, and the program's search for lower electronic states.", "PBEsol": "Converged in the same way at its own lattice constant (+0.1%), with a cutoff of 420 eV. Its points began at r²SCAN+rVV10's, and it had no search of its own for other sites or paths.", "RPBE": "Converged in the same way at its own lattice constant (+3.2%), with a cutoff of 420 eV. Its points began at r²SCAN+rVV10's, and it had no search of its own for other sites or paths.", "search": "The learned potential PET-MAD-S v1.6.0, corrected to this case's 34 r²SCAN+rVV10 points, proposed the structures. From 25 unlike places it found 5 sites and traced 6 paths between sites, and 3 exchanges with one surface atom, of which DFT followed the lowest if it came within about 0.6 eV of the hops. Every energy here is DFT's, but which sites a saddle joins, and the stability of each point in other directions, rest on that corrected potential.", "left_out": "The energies have no zero-point or thermal part, and no spin–orbit coupling. The cell is neutral, and the surface has no defects but those named."}, "known_errors": ["Against 5 measured barriers along steps, r²SCAN+rVV10's median error is 35% (0.27 eV), and against 10 measured Ehrlich–Schwoebel barriers it is 0.15 eV (120% of their mean size), with 0.68 eV the worst. PBEsol's are 39% and 136%, and RPBE's 30% and 98%. Always guessing the median measured value would err by 18% and 0.05 eV (44%), so both miss our marks. It was noticed afterwards that one measured descent probably counts from a trap at the step's brink. Counted so, r²SCAN+rVV10's median error falls to 0.10 eV (85%), which still misses. Real steps have kinks, at which descent can be easier. On flat faces, mostly of metals, r²SCAN+rVV10's barriers have a median error of 26% against 87 measurements, which misses our mark of 20%.", "Against 26 measured adsorption energies of metal atoms, nearly all on metals, r²SCAN+rVV10's median error is 26% (0.53 eV; always guessing the measured median gives 15%), and it binds too strongly in 21. That misses our mark of 10%.", "A harder search from other starts, begun on another potential, was made for 7 random cases of this sort (1 slower one had not ended, and may do worse). It changed none of 27 barriers by over 0.03 eV, and 1 more had a value in only one of the searches. Rearranged structures are only met by chance, and it met one over 0.1 eV below the usual search's lowest in none of those cases.", "In 4 random cases at steps, one more layer with a finer k-mesh and more vacuum changed barriers by a mean of 0.02 eV (4% of their mean size) and at most 0.05 eV, and adsorption energies by a mean of 0.01 eV (1% or less of their mean size) and at most 0.01 eV. It changed one case's Ehrlich–Schwoebel barriers by more, from +0.09 to -0.06 eV by a hop, and from -0.07 to -0.16 by exchange. Wider terraces weren't tried. "], "meanings": "An adsorption energy is from the clean slab and the free atom, and is negative where the atom binds. The terrace's hop runs along the step, between the first and second rows behind the edge's own. A barrier for descending counts from the lowest site at the brink, or from the terrace's if the brink has none. An Ehrlich–Schwoebel barrier is the descent's saddle less that of the terrace's hop. In an exchange the adatom takes the place of an atom of the edge, and pushes it out to the step's foot. Exchange on the terrace and along the foot isn't covered, though on some (100) faces it is the terrace's easier move.", "doubts": ["Some of these results are doubtful; see the notes after them."], "energies_eV": {"barrier for hopping on the terrace": {"r²SCAN+rVV10": 0.073, "PBEsol": 0.078, "RPBE": 0.085}, "barrier for hopping along the step's foot": {"r²SCAN+rVV10": 0.413, "PBEsol": 0.405, "RPBE": 0.314}, "barrier for descending by a hop": {"r²SCAN+rVV10": 0.702, "PBEsol": 0.692, "RPBE": 0.474}, "Ehrlich–Schwoebel barrier, by a hop": {"r²SCAN+rVV10": 0.454, "PBEsol": 0.431, "RPBE": 0.223}, "barrier for descending by exchange": {"r²SCAN+rVV10": 0.3, "PBEsol": 0.297, "RPBE": 0.215}, "Ehrlich–Schwoebel barrier, by exchange": {"r²SCAN+rVV10": 0.052, "PBEsol": 0.036, "RPBE": -0.037}, "energy at the step's foot, from the terrace": {"r²SCAN+rVV10": -0.599, "PBEsol": -0.592, "RPBE": -0.467}, "adsorption energy at the step's foot": {"r²SCAN+rVV10": -3.773, "PBEsol": -3.705, "RPBE": -2.804}, "adsorption energy in the rearranged structure": {"r²SCAN+rVV10": -4.155}}, "agreement_between_methods": ["The barrier for hopping along the step's foot spans 0.099 eV among these 3 methods, or 26% of their mean size.", "They disagree on the sign of the Ehrlich–Schwoebel barrier, by exchange.", "The adsorption energy at the step's foot spans 0.969 eV among these 3 methods, or 28% of their mean size.", "Of descent by a hop and descent by exchange, descent by exchange is lower in r²SCAN+rVV10, PBEsol and RPBE."], "rates_per_second": {"about": "At 25, 100, 250 and 400 °C, for crossing one copy of that saddle from the site that its barrier counts from, by transition-state theory with no tunnelling or recrossing. Every method takes r²SCAN+rVV10's prefactors, which treat the adatom alone, on a held slab, as a quantum harmonic oscillator. The prefactors haven't been checked against measurements, and an error of 0.1 eV in a barrier changes a rate 49-fold at 25 °C and 5.6-fold at 400 °C.", "hopping on the terrace": {"prefactor": "1.9e12, 1.9e12, 1.9e12, 1.9e12 (from vibrations of 2.4, 2.9 and 5.8 THz at the site, and 3.6 and 5.8 THz across the saddle)", "note": "The barrier is under 3 kT from 25 °C in r²SCAN+rVV10, and from 100 °C in PBEsol and RPBE. The motion is then no longer by separate hops, and the rate is only a scale.", "r²SCAN+rVV10": "1.1e11, 2.0e11, 3.8e11, 5.5e11", "PBEsol": "9.3e10, 1.7e11, 3.4e11, 5.0e11", "RPBE": "7.1e10, 1.4e11, 2.9e11, 4.5e11", "fastest_over_slowest": "1.6, 1.5, 1.3, 1.2"}, "hopping along the step's foot": {"prefactor": "3.1e12, 3.1e12, 3.1e12, 3.1e12 (from vibrations of 2.9, 4.3 and 5.2 THz at the site, and 3.8 and 5.4 THz across the saddle)", "r²SCAN+rVV10": "3.3e5, 8.3e6, 3.3e8, 2.5e9", "PBEsol": "4.5e5, 1.1e7, 3.9e8, 2.9e9", "RPBE": "1.5e7, 1.8e8, 2.9e9, 1.4e10", "fastest_over_slowest": "47, 22, 9, 5.5"}, "descending by a hop": {"prefactor": "9.9e12, 9.9e12, 9.8e12, 9.8e12 (from vibrations of 2.5, 3.0 and 5.9 THz at the site, and 0.8 and 5.7 THz across the saddle)", "r²SCAN+rVV10": "1.4e1, 3.3e3, 1.7e6, 5.4e7", "PBEsol": "2.0e1, 4.4e3, 2.1e6, 6.5e7", "RPBE": "9.7e4, 3.9e6, 2.7e8, 2.8e9", "fastest_over_slowest": "7.1e3, 1.2e3, 1.6e2, 51"}, "descending by exchange": {"prefactor": "1.9e12, 1.9e12, 1.9e12, 1.9e12 (assumed to be that for hopping on the terrace, so these rates may be tenfold off or more)", "r²SCAN+rVV10": "1.6e7, 1.7e8, 2.5e9, 1.1e10", "PBEsol": "1.8e7, 1.9e8, 2.7e9, 1.2e10", "RPBE": "4.5e8, 2.4e9, 1.6e10, 4.8e10", "fastest_over_slowest": "27, 14, 6.6, 4.3"}}, "sites_and_saddles_in_r²SCAN+rVV10": {"terrace site": {"nearest_neighbours_A": "2 Cu at 2.34, 1 Cu at 2.38", "distance_beyond_the_edge's_row_A": -2.7, "height_over_the_edge's_row_A": 1.91, "most_displaced_atom_of_the_slab": "Mg, by 0.11 Å", "adatom's_Bader_charge_e": -0.02, "adatom's_Hirshfeld_moment_muB": 0.0, "change_in_the_work_function_eV": -0.27, "atoms_around_the_adatom_A": "Cu 0.00 0.00 0.00; Cu -1.29 -1.00 -1.67; Cu 1.29 -1.00 -1.67; Cu 0.00 1.13 -2.09; Mg 0.00 -3.23 -0.91; Cu -2.52 1.12 -2.07; Cu 2.52 1.12 -2.07; Cu 0.00 -0.74 -3.81; Cu -2.53 -3.06 -1.34; Cu 2.53 -3.06 -1.34"}, "saddle on the terrace": {"energy_over_the_terrace_site_eV": 0.073, "nearest_neighbours_A": "1 Cu at 2.28, 1 Cu at 2.30, 1 Cu at 2.68, 1 Cu at 2.72", "distance_beyond_the_edge's_row_A": -3.09, "height_over_the_edge's_row_A": 1.87, "most_displaced_atom_of_the_slab": "Cu, by 0.14 Å", "adatom's_Bader_charge_e": 0.03, "adatom's_Hirshfeld_moment_muB": 0.0, "change_in_the_work_function_eV": -0.26, "adatom's_rough_share_of_the_motion_along_the_path": 0.98, "atoms_around_the_adatom_A": "Cu 0.00 0.00 0.00; Cu -0.69 -1.47 -1.60; Cu 0.67 0.78 -2.05; Cu 1.83 -1.32 -1.45; Cu -1.83 0.72 -1.88; Cu 0.63 -3.43 -1.20; Cu -0.62 2.86 -2.37; Cu -3.16 -1.37 -1.53; Cu 3.16 0.75 -1.97; Cu 0.63 -1.12 -3.70"}, "site at the brink": {"energy_over_the_terrace_site_eV": -0.175, "nearest_neighbours_A": "1 Cu at 2.30, 2 Cu at 2.38", "distance_beyond_the_edge's_row_A": -1.12, "height_over_the_edge's_row_A": 1.86, "most_displaced_atom_of_the_slab": "Cu, by 0.14 Å", "adatom's_Bader_charge_e": -0.13, "adatom's_Hirshfeld_moment_muB": 0.0, "change_in_the_work_function_eV": -0.21, "atoms_around_the_adatom_A": "Cu 0.00 0.00 0.00; Cu 0.00 -1.60 -1.65; Cu 1.28 0.58 -1.92; Cu -1.28 0.58 -1.92; Mg 2.49 -1.69 -1.14; Mg -2.49 -1.69 -1.15; Cu 0.00 2.67 -2.34; Cu -1.28 -1.34 -3.65; Cu 1.28 -1.34 -3.65; Cu 0.00 0.81 -4.06"}, "saddle of the descent by a hop": {"energy_over_the_terrace_site_eV": 0.527, "nearest_neighbours_A": "1 Cu at 2.23", "distance_beyond_the_edge's_row_A": 1.03, "height_over_the_edge's_row_A": 1.9, "most_displaced_atom_of_the_slab": "Mg, by 0.13 Å", "adatom's_Bader_charge_e": -0.39, "adatom's_Hirshfeld_moment_muB": 0.0, "change_in_the_work_function_eV": -0.11, "adatom's_rough_share_of_the_motion_along_the_path": 0.98, "atoms_around_the_adatom_A": "Cu 0.00 0.00 0.00; Cu -0.01 0.66 -2.12; Mg 2.43 0.28 -1.57; Mg -2.45 0.28 -1.57; Cu 1.27 2.70 -2.40; Cu -1.29 2.70 -2.40; Cu -0.01 -1.36 -3.59"}, "saddle of the descent by exchange": {"energy_over_the_terrace_site_eV": 0.125, "nearest_neighbours_A": "1 Cu at 2.28, 1 Cu at 2.44, 1 Mg at 2.52", "distance_beyond_the_edge's_row_A": -0.89, "height_over_the_edge's_row_A": 1.87, "most_displaced_atom_of_the_slab": "Mg, by 0.37 Å", "adatom's_Bader_charge_e": -0.3, "adatom's_Hirshfeld_moment_muB": 0.0, "change_in_the_work_function_eV": -0.17, "adatom's_rough_share_of_the_motion_along_the_path": 0.72, "atoms_around_the_adatom_A": "Cu 0.00 0.00 0.00; Cu 0.31 0.88 -2.08; Cu 1.46 -1.18 -1.56; Mg -1.05 -1.90 -1.28; Cu -2.15 0.76 -1.89; Cu 2.82 0.82 -1.96; Cu 0.27 -1.11 -3.69; Cu -0.97 2.92 -2.40; Cu -3.52 -1.23 -1.65; Cu 1.57 2.94 -2.41"}, "site at the step's foot": {"energy_over_the_terrace_site_eV": -0.599, "nearest_neighbours_A": "1 Cu at 2.33, 1 Cu at 2.43, 1 Cu at 2.44, 1 Cu at 2.48, 1 Mg at 2.64", "distance_beyond_the_edge's_row_A": 2.36, "height_over_the_edge's_row_A": -0.05, "most_displaced_atom_of_the_slab": "Mg, by 0.18 Å", "adatom's_Bader_charge_e": -0.25, "adatom's_Hirshfeld_moment_muB": 0.0, "change_in_the_work_function_eV": 0.01, "atoms_around_the_adatom_A": "Cu 0.00 0.00 0.00; Cu -1.07 0.32 -2.04; Cu 0.26 -1.83 -1.57; Cu -0.94 2.22 -0.39; Cu 1.51 0.30 -1.95; Mg 1.59 2.10 0.11; Cu -2.25 -1.80 -1.55; Cu 0.29 2.47 -2.47; Cu 2.78 -1.81 -1.56; Mg -3.47 1.99 -0.02; Cu -3.55 0.28 -2.04; Cu -2.26 2.46 -2.44; Cu -1.00 -1.49 -3.74"}, "saddle along the step's foot": {"energy_over_the_terrace_site_eV": -0.185, "nearest_neighbours_A": "1 Cu at 2.32, 1 Cu at 2.34, 1 Cu at 2.53, 1 Mg at 2.68", "distance_beyond_the_edge's_row_A": 2.94, "height_over_the_edge's_row_A": -0.1, "most_displaced_atom_of_the_slab": "Mg, by 0.10 Å", "adatom's_Bader_charge_e": -0.23, "adatom's_Hirshfeld_moment_muB": 0.0, "change_in_the_work_function_eV": -0.02, "adatom's_rough_share_of_the_motion_along_the_path": 0.87, "atoms_around_the_adatom_A": "Cu 0.00 0.00 0.00; Cu 0.35 0.90 -2.11; Cu -0.97 -1.29 -1.70; Cu 1.57 -1.21 -1.58; Mg 0.36 2.65 -0.02; Cu -2.17 0.89 -1.95; Cu 0.33 -3.34 -1.21; Cu 2.87 0.92 -1.98; Cu -2.16 2.86 -0.46; Cu 0.33 -0.91 -3.82; Cu -3.46 -1.24 -1.64; Cu -0.90 3.05 -2.52; Cu 2.86 2.90 -0.49"}, "rearranged structure": {"energy_over_the_terrace_site_eV": -0.981, "nearest_neighbours_A": "1 Cu at 2.43, 1 Cu at 2.45, 1 Cu at 2.46, 1 Cu at 2.47, 1 Cu at 2.48, 1 Cu at 2.49, 1 Cu at 2.51, 1 Mg at 2.72", "distance_beyond_the_edge's_row_A": 0.09, "height_over_the_edge's_row_A": 0.04, "most_displaced_atom_of_the_slab": "Mg, by 2.46 Å, with its neighbours 1 Cu at 2.58, 1 Cu at 2.61, 1 Cu at 2.63, 1 Cu at 2.66, 1 Cu at 2.72 Å", "adatom's_Bader_charge_e": -0.27, "adatom's_Hirshfeld_moment_muB": 0.0, "change_in_the_work_function_eV": -0.15, "atoms_around_the_adatom_A": "Cu 0.00 0.00 0.00; Cu 2.43 0.02 0.00; Cu -2.45 0.02 -0.02; Cu -1.25 0.22 -2.11; Cu 1.26 0.23 -2.12; Cu -1.25 2.11 -0.37; Cu 1.25 2.12 -0.37; Cu -0.02 -1.93 -1.61; Mg 1.30 -2.30 0.64; Cu 0.00 2.38 -2.52; Cu -2.53 -1.93 -1.57; Cu 2.56 -1.93 -1.60"}}, "clean_surface": {"work_function_eV": {"r²SCAN+rVV10": 4.33, "PBEsol": 4.31, "RPBE": 4.08}}, "free_atom": {"moment_muB": {"r²SCAN+rVV10": 1.0, "PBEsol": 1.0, "RPBE": 1.0}}, "notes_on_the_results": {"doubts": ["The search met a structure in which the atom has gone beneath the surface, or displaced or reacted with its atoms, and which is 0.38 eV lower in r²SCAN+rVV10. So any barriers are those of a metastable adatom. In r²SCAN+rVV10 that structure is the exchange's end."]}, "run_times": ["r²SCAN+rVV10 relaxation of a bulk metal in the DFT code (1 atoms): 8 s on 8 vCPUs (AMD EPYC).", "r²SCAN+rVV10 relaxation of a clean slab (80 atoms): 435 s on 16 vCPUs (AMD EPYC).", "search for sites and paths on the learned potential PET-MAD-S v1.6.0 (81 atoms): 388 s on 8 vCPUs (Intel Xeon).", "r²SCAN+rVV10 single points that steer the search in the DFT code, 6 runs (81 atoms): 48 to 211 s each on 16 vCPUs (AMD EPYC, Intel Xeon).", "search for sites and paths on the learned potential PET-MAD-S v1.6.0, corrected to the DFT points so far, 4 runs (81 atoms): 242 to 769 s each on 8 vCPUs (AMD EPYC, Intel Xeon).", "r²SCAN+rVV10 points that settle a minimum, and its search for lower states, in the DFT code, 5 runs (81 atoms): 644 to 1,596 s each on 16 vCPUs (Intel Xeon).", "r²SCAN+rVV10 points that settle a saddle, and its search for lower states, in the DFT code, 5 runs (81 atoms): 510 to 940 s each on 16 vCPUs (AMD EPYC, Intel Xeon).", "r²SCAN+rVV10 single point of a clean slab, with the search for lower states, in the DFT code (80 atoms): 960 s on 16 vCPUs (AMD EPYC).", "r²SCAN+rVV10 states of a free atom in the DFT code (1 atoms): 31 s on 8 vCPUs (AMD EPYC).", "r²SCAN+rVV10 single points for the adatom's vibrations in the DFT code, 6 runs (81 atoms): 181 to 398 s each on 16 vCPUs (AMD EPYC, Intel Xeon).", "PBEsol relaxation of a bulk metal in the DFT code (1 atoms): 7 s on 8 vCPUs (AMD EPYC).", "PBEsol relaxation of a clean slab, 2 runs (80 atoms): 34 to 349 s each on 16 vCPUs (AMD EPYC, Intel Xeon).", "PBEsol single point of a clean slab, with the search for lower states, in the DFT code (80 atoms): 237 s on 16 vCPUs (AMD EPYC).", "PBEsol states of a free atom in the DFT code (1 atoms): 11 s on 8 vCPUs (AMD EPYC).", "PBEsol points that settle a minimum, and its search for lower states, in the DFT code, 3 runs (81 atoms): 183 to 780 s each on 16 vCPUs (AMD EPYC, Intel Xeon).", "PBEsol points that settle a saddle, and its search for lower states, in the DFT code, 5 runs (81 atoms): 248 to 483 s each on 16 vCPUs (AMD EPYC, Intel Xeon).", "RPBE relaxation of a bulk metal in the DFT code (1 atoms): 6 s on 8 vCPUs (AMD EPYC).", "RPBE relaxation of a clean slab, 2 runs (80 atoms): 46 to 253 s each on 16 vCPUs (AMD EPYC, Intel Xeon).", "RPBE single point of a clean slab, with the search for lower states, in the DFT code (80 atoms): 585 s on 16 vCPUs (Intel Xeon).", "RPBE states of a free atom in the DFT code (1 atoms): 11 s on 8 vCPUs (AMD EPYC).", "RPBE points that settle a minimum, and its search for lower states, in the DFT code, 3 runs (81 atoms): 323 to 480 s each on 16 vCPUs (AMD EPYC, Intel Xeon).", "RPBE points that settle a saddle, and its search for lower states, in the DFT code, 5 runs (81 atoms): 257 to 435 s each on 16 vCPUs (AMD EPYC, Intel Xeon)."]}